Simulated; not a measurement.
{"formula": "Zr4NbFe5", "space_group": "P4/mmm", "property": "altermagnetism and spin splitting", "method": {"name": "r²SCAN", "program": "dft", "known_error": "Its classing of a given order agreed with a second analysis for all 137 antiferromagnets in our tests, so it is as sure as the calculated order and structure."}, "notes": ["In the calculated order, spins are parallel out to 2.93 Å, and opposed in half of the Fe1–Fe1 pairs at 3.15 Å and in half of the Fe2–Fe2 pairs at 3.15 Å. An element's sites are numbered as they come in the structure. The real crystal's pattern can be another.", "The remaining notes are on the crystal's structure and ground state.", "r²SCAN puts the magnetic metals Cr, Fe and Co too low in energy beside many of their compounds, so one that has been made can seem unstable, most of all where that element is among its competing phases.", "r²SCAN can give a metal moments that are too large, or that the real one lacks, and can choose the wrong order."], "caution": "The crystal's structure or ground state is in some doubt; see the notes after the results.", "structure": {"cell": {"a": 3.147, "c": 15.964}, "sites": [["Zr", "2g", 0, 0, 0.1982], ["Zr", "2g", 0, 0, 0.3993], ["Nb", "1a", 0, 0, 0], ["Fe", "1d", 0.5, 0.5, 0.5], ["Fe", "2h", 0.5, 0.5, 0.0916], ["Fe", "2h", 0.5, 0.5, 0.2975]], "relaxed_in": "r²SCAN", "starting_structure": "a guess, made by putting other elements into a known structure and scaling its cell"}, "values": {"is_altermagnet": false, "largest_spin_moment_within_a_sphere_μB": 1.68}, "ground_state": {"method": "r²SCAN", "program": "dft", "energy_above_hull_meV_per_atom": 138, "magnetic_order": "antiferromagnetic"}, "notes_on_the_results": {"notes": ["It isn't an altermagnet, since a translation takes one spin's atoms to the other's, which makes the two spins' bands the same at every k-point. None of the orders that were searched is one.", "The remaining notes are on the crystal's structure and ground state.", "In its magnetic order, a distortion strains the crystal by up to 1.0%, which is averaged out in the structure that is given."]}}